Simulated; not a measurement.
{"formula": "MgHfIn2", "space_group": "P4/mmm", "property": "optical response and colour of a metal", "method": {"name": "r²SCAN", "program": "dft", "known_error": "In our tests on 21 metals, its reflectance near 633 nm missed the measured one by 4 percentage points in the median, but by 19 to 28 in copper, TiN and AuAl₂, and in an earlier test by 38 in VN."}, "notes": ["The spectrum is that of independent particles, without local fields or spin–orbit coupling. The free electrons' damping isn't calculated, but taken as 0.1 eV. The transitions between bands are smeared by 0.1 eV, and their lifetimes, which would smooth peaks and dips, are left out.", "A reflectance is a flat surface's at normal incidence, and the colour is that of its mirror reflection in daylight. They and ε are means over polarisations. The film is free-standing and has that mean ε, and the sunlight is AM1.5G. The sphere is far smaller than the wavelength, and a value for a range is a mean over photon energy. The dip is the lowest clear local minimum from 390 to 750 nm, and its place is only rough.", "The lowest plasmon is taken as the first energy at which ε₁ rises through zero with an ε₂ under 2, or under 5 if that zero is sharp. The strongest peak of energy loss can lie far higher. Over 8 eV ε₁ often grazes zero, so the plasmon can be many eV wide, and another zero could have counted. Its energy hasn't been tested against measurement."], "caution": "The crystal's structure or ground state is in some doubt; see the notes after the results.", "structure": {"cell": {"a": 3.134, "c": 8.898}, "sites": [["Mg", "1a", 0, 0, 0], ["Hf", "1b", 0, 0, 0.5], ["In", "2h", 0.5, 0.5, 0.252]], "relaxed_in": "r²SCAN", "starting_structure": "a calculated one from the Alexandria database"}, "values": {"unscreened_plasma_energy_of_free_electrons_eV": 4.78, "least_unscreened_plasma_energy_over_polarisations_eV": 4.63, "polarisation_of_plasmon_and_onset": "none, as they are those of the mean ε", "lowest_plasmon_eV": 13.36, "interband_onset_eV": null, "reflectance_percent": {"450 nm": 64, "550 nm": 58, "633 nm": 57, "650 nm": 56}, "permittivity_at_633_nm": {"ε1": 6.0, "ε2": 30}, "dip_in_reflectance": {"wavelength_nm": 720, "reflectance_percent": 53}, "interband_ε2": {"0.5 eV": 43, "0.75 eV": 39, "1 eV": 46, "1.25 eV": 29, "1.5 eV": 23, "2 eV": 30, "3 eV": 23, "5 eV": 6.1}, "colour_CIELAB": {"L*": 81, "a*": 1, "b*": -5, "C*": 5}, "sunlight_absorbed_by_an_opaque_piece_percent": 38, "daylight_through_a_10_nm_film_percent": 14, "width_of_hyperbolic_range_eV": 0.0, "absorption_of_a_small_sphere_in_water_um2_per_um3": {"400 to 700 nm": 9.0, "700 to 1350 nm": 5.0}, "mean_interband_ε2_from_800_to_2500_nm": 36}, "ground_state": {"method": "r²SCAN", "program": "dft", "energy_above_hull_meV_per_atom": 71, "magnetic_order": "none"}, "notes_on_the_results": {"notes": ["The free electrons' plasma energy is 4.78 eV (4.6 across c and 5.1 along c). The mean ε₁ first rises through zero at 1.42 eV, but with an ε₂ of 24 that is too damped to count as a plasmon. The lowest zero that is sharp, or has little loss, is the plasmon at 13.36 eV.", "Up to 8 eV, the mean ε₂ of the transitions between bands has a local peak of 32 at 2.5 eV. It is already over 1 at 0.3 eV, the lowest energy that is looked at, so no onset is given. A clear window, in which it stays under 1 just above the plasmon, is looked for only where the plasmon lies under 5 eV.", "At 633 nm, depending on the polarisation, it reflects 60% across c and 51% along c, a contrast of 9 points.", "The absorption of a small sphere of it in water has no strong, clear peak between 0.5 and 5 eV, but rises to 55 μm² per μm³ by 5 eV. The sphere's plasmon needs ε₁ near −3.5 and a small ε₂.", "From 0.77 eV to 1.01 eV, ε₁ is negative for one polarisation and positive for another, and that is the widest of several such stretches. But to count as hyperbolic it has to be larger in size than ε₂ in both, and no such range is 0.05 eV wide. Within that stretch it comes nearest at 0.88 eV, where ε is 7.1 + 47i across c and −16 + 43i along c.", "The remaining notes are on the crystal's structure and ground state.", "The crystal's relaxation moved far from the starting structure.", "Another structure of this formula, one from Alexandria in space group P4/mmm too but with its atoms arranged differently, lies 65 meV per atom below the crystal."]}, "run_times": {"this_property": ["r²SCAN single point with independent-particle optics (4 atoms, 726 k-points, 363-point k-mesh for the optics, 63 bands, k·p interpolation between the k-points): 46 s on 4 vCPUs (Intel Xeon)."]}}